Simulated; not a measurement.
{"formula": "K2NaPmBr6", "space_group": "P2_1/c", "property": "refractive index and optical absorption", "method": {"name": "r²SCAN+rVV10 by independent particles, moved to HSE06's gap, without excitons, local fields, phonons or spin–orbit coupling", "program": "our DFT code", "known_error": "We have no test with 4f electrons held in the core, and in our tests on 54 other crystals with direct gaps over 1.2 eV, it missed the refractive index measured below the gap by 3% on average."}, "notes": ["The 4f electrons of Pm are held in the core, so every transition from or to them is missing, and the real crystal can absorb light below these onsets.", "The onsets rest on HSE06's gap, which is too narrow in such halides, and leave out excitons, which lower a real edge and so take back part of that error. In our tests on five, that gap lay from 1.5 eV under the measured edge of absorption to 0.3 above it.", "The remaining notes are on the crystal's structure and ground state.", "Pm is calculated as trivalent, with its 4f electrons held in the core, so their moment and levels are left out. Its PAW file is pslibrary's, regenerated with an added f projector that was set by agreement with VASP.", "The gap in r²SCAN+rVV10 is usually too narrow, but the 4f levels that are left out, above all Pr's and Tb's, can really lie inside a wide gap, and make the real one narrower still."], "structure": {"cell": {"a": 7.445, "b": 8.078, "c": 13.063, "beta": 123.5}, "sites": [["K", "4e", 0.2125, 0.0897, 0.7475], ["Na", "2a", 0, 0, 0], ["Pm", "2d", 0.5, 0, 0.5], ["Br", "4e", 0.1284, 0.1868, 0.4436], ["Br", "4e", 0.2634, 0.6961, 0.4418], ["Br", "4e", 0.3691, 0.0323, 0.2501]], "relaxed_in": "r²SCAN+rVV10", "starting_structure": "a calculated one from the Alexandria database"}, "values": {"refractive_index_at_long_wavelengths": 1.75, "electronic_permittivity": 3.07, "refractive_index_at_589_nm": 1.79, "birefringence_at_long_wavelengths": 0.007, "birefringence_at_589_nm": 0.007, "abbe_number": 31, "onset_of_direct_absorption_at_1_per_μm_eV": 5.62, "onset_above_band_gap_eV": 0.05, "onset_of_direct_absorption_at_10_per_μm_eV": 5.71, "direct_absorption_at_589_nm_per_μm": 0, "efficiency_of_an_ideal_solar_cell_0.5_μm_thick_by_direct_absorption_percent": 0.0}, "ground_state": {"method": "r²SCAN+rVV10", "program": "our DFT code", "energy_above_hull_meV_per_atom": 30, "magnetic_order_without_4f_moments": "none"}, "notes_on_the_results": {"notes": ["Every transition is moved up by 0.74 eV, which makes the least direct gap 5.60 eV, as in HSE06. The band gap in HSE06 is 5.57 eV, and without phonons nothing is absorbed between the two.", "The transition across r²SCAN+rVV10's least direct gap, at Γ, is weak: its Kane energy 2|p|²/m is 0.27 eV, as a mean over polarisations. The first transition at that point whose mean Kane energy is 1 eV or more lies 0.13 eV higher.", "The polarisations' onsets lie close together: their spread, from where one reaches 1 per μm to where all do, is 0.06 eV.", "Up to 13 eV, the mean ε₂, smoothed by 0.1 eV, has peaks of 4.6 at 5.9 eV, 3.8 at 7.9 eV and 5.3 at 8.8 eV."]}, "run_times": {"this_property": ["Our DFT code, HSE06 single point with band energies (20 atoms, 8 k-points, bands at 4 k-points): 3.8 min on 16 vCPUs (Intel Xeon).", "Our DFT code, r²SCAN+rVV10 single point with independent-particle optics (20 atoms, 24 k-points, 12-point k-mesh for the optics, 203 bands, k·p interpolation between the k-points): 2.6 min on 4 vCPUs (Intel Xeon).", "Our DFT code, r²SCAN+rVV10 single point with independent-particle optics (20 atoms, 24 k-points, 1 k-point for the optics, 71 empty bands): 22 s on 16 vCPUs (Intel Xeon).", "Together these used 78 vCPU-minutes."]}}